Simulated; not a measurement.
{"guest": "I", "face": "ε-TaN(10-11)", "about": "I in place of N, from the face inwards. That bears on whether it gathers at the face of a growing film of TaN, or is buried in it. The face was cut from the crystal with a = 5.21, c = 2.91 Å, with N outermost.", "method": "Plane-wave PAW DFT in VASP 6.6.1, with its usual datasets at 450 eV. rev-vdW-DF2 made the structures, from the proposals of the learned potential PET-MAD. RPBE, BEEF-vdW and r²SCAN+rVV10 are single points on those, with all lengths scaled to each one's own lattice. The face is an ideal one, in a small cell with no other defect, and energies are electronic unless they say otherwise. The slab is Ta45N45, 11.6 Å thick with its lowest 33 atoms held, in a cell of 0.84 nm² by 25.2 Å. Its k-mesh is 2×2 shifted for structures and 4×4 shifted for energies, which are extrapolated from a Gaussian smearing of 0.2 eV, and have a dipole correction. The slab's runs have no spin, and each state was tested for a magnet from one start in rev-vdW-DF2. Against rev-vdW-DF2's, lengths are +0.8% in RPBE, +0.4% in BEEF-vdW, -0.2% in r²SCAN+rVV10. The guest is counted from HI less ½ H2, in the gas, and the atom that it replaces from NH3 less 3/2 H2, in the gas, which needn't be in equilibrium with this compound.", "search": "One N atom was replaced in each of 4 of its planes. At each site, PET-MAD relaxed 32 starts up to 1.5 Å off the site, and DFT the lowest one or two that stayed within 2.4 Å of it and left the other atoms on theirs. Any structure in which whole planes of the film had slid was set aside, even if lower, since these values are for the unfaulted film. The guest may be lower between the atoms, on top of the face, or where a neighbour has filled the site, none of which is sought here, and nor is any barrier.", "known_errors": ["Our check against measurements, mostly quoted ones, had only lone atoms in pure metals, with no halogen and only two on a lattice site. It added the interstitials' zero-point energies. For the deepest H's energy against the enthalpy of solution in the bulk, in 14 cases (H), rev-vdW-DF2 was off by a mean 0.11 eV (24% of their mean size), and by 21% in the changes between them, which met our mark. The first figure is 42% in RPBE, 52% in BEEF-vdW and 23% in r²SCAN+rVV10. For the face's state against the deepest, beside the enthalpy of segregation, in 15 cases (C, S, Si and H), rev-vdW-DF2 was off by a mean 0.29 eV (23% of their mean size), and by 56% in the changes between them, which missed our mark. The first figure is 25% in RPBE, 25% in BEEF-vdW and 30% in r²SCAN+rVV10. Those on a lattice site were off by 0.70 eV (50%) and 0.75 eV (79%), against measurements that we had marked beforehand as weak.", "In random samples, the differences between a case's states and tops moved by a mean 0.01 eV (1% of their mean size) and at most 0.10 eV, in 174 cases, with two more k-points each way in rev-vdW-DF2. Lone atoms' formation energies then moved by a mean 0.01 eV (1% of their mean size) and at most 0.14 eV, in 171 cases. The Bader charges' grid wasn't tested.", "Our DFT code, a second code with its own datasets, differed on the energies between states and tops by a mean 0.02 eV (1% of their mean size) and at most 0.14 eV, in 122 cases, and in r²SCAN+rVV10 by a mean 0.02 eV (1% of their mean size) and at most 0.15 eV, in 122 cases. It didn't repeat the formation energies.", "On lattice sites, a larger slab moved those differences in rev-vdW-DF2 by a mean 0.11 eV (13% of their mean size) and at most 0.53 eV, in 18 cases, and the formation energies by a mean 0.09 eV (5% of their mean size) and at most 0.59 eV, in 20 cases.", "Between the atoms, a larger slab moved those differences in rev-vdW-DF2 by a mean 0.08 eV (4% of their mean size) and at most 0.37 eV, in 9 cases, and the formation energies by a mean 0.05 eV (4% of their mean size) and at most 0.20 eV, in 9 cases.", "With three times the starts, on the same potential, 1 of 119 states and 1 of 15 tops were new or over 0.05 eV lower."], "sites": [{"site_under_the_outermost_atoms_Å": 0.0, "the_guest_lies": "beside or over the vacancy, rather than in it", "formation_energy_eV": {"rev-vdW-DF2": -0.37, "RPBE": -0.3, "BEEF-vdW": -0.35, "r²SCAN+rVV10": -0.44, "range": "0.14 eV, 38% of their mean size", "signs": "agree"}, "energy_over_that_at_4.8_Å_eV": {"rev-vdW-DF2": -10.91, "RPBE": -10.71, "BEEF-vdW": -10.87, "r²SCAN+rVV10": -11.57, "range": "0.86 eV, 8% of their mean size", "signs": "agree"}, "in_rev-vdW-DF2": {"move_off_the_site_Å": 1.88, "height_over_the_clean_face's_outermost_atoms_Å": 1.72, "nearest_neighbours_Å": {"Ta": [2.82, 2.95]}, "bader_charge_e": -0.51, "largest_move_of_a_film_atom_Å": 0.17, "it_and_its_neighbours_Å": "I 0.00 0.00 1.72; Ta -0.86 -1.44 -0.55; Ta 0.93 1.07 -0.87"}}, {"site_under_the_outermost_atoms_Å": 0.8, "outcome": "No minimum was found with the guest on that site. DFT's starts ended 2 with the guest over 2.4 Å from the site."}, {"site_under_the_outermost_atoms_Å": 2.4, "the_guest_lies": "in the site", "formation_energy_eV": {"rev-vdW-DF2": 10.0, "RPBE": 9.98, "BEEF-vdW": 10.01, "r²SCAN+rVV10": 10.57, "range": "0.59 eV, 6% of their mean size", "signs": "agree"}, "energy_over_that_at_4.8_Å_eV": {"rev-vdW-DF2": -0.54, "RPBE": -0.43, "BEEF-vdW": -0.5, "r²SCAN+rVV10": -0.55, "range": "0.12 eV, 24% of their mean size", "signs": "agree"}, "in_rev-vdW-DF2": {"move_off_the_site_Å": 0.27, "height_over_the_clean_face's_outermost_atoms_Å": -2.22, "nearest_neighbours_Å": {"Ta": [2.43, 2.52, 2.54, 2.55, 2.56], "N": [2.75, 2.81, 2.81, 2.94]}, "bader_charge_e": -0.5, "largest_move_of_a_film_atom_Å": 0.61, "it_and_its_neighbours_Å": "I 0.00 0.00 -2.22; Ta 1.90 0.70 -3.56; Ta 0.64 -1.01 0.00; Ta -0.44 -2.43 -2.81; Ta -1.11 1.89 -0.92; Ta -2.02 0.40 -3.75; N 0.73 0.99 0.23; N -1.17 2.36 -3.22; N 1.47 -2.34 -1.70; N -1.16 -2.26 -0.74"}}, {"site_under_the_outermost_atoms_Å": 4.8, "the_guest_lies": "in the site", "formation_energy_eV": {"rev-vdW-DF2": 10.54, "RPBE": 10.41, "BEEF-vdW": 10.51, "r²SCAN+rVV10": 11.13, "range": "0.72 eV, 7% of their mean size", "signs": "agree"}, "in_rev-vdW-DF2": {"move_off_the_site_Å": 0.27, "height_over_the_clean_face's_outermost_atoms_Å": -4.77, "nearest_neighbours_Å": {"Ta": [2.41, 2.53, 2.53, 2.55, 2.55], "N": [2.78, 2.83, 2.89]}, "bader_charge_e": -0.58, "largest_move_of_a_film_atom_Å": 0.59, "it_and_its_neighbours_Å": "I 0.00 0.00 -4.77; Ta 1.92 0.74 -6.02; Ta -1.17 1.82 -3.46; Ta -0.49 -2.44 -5.27; Ta 0.44 -1.08 -2.50; Ta -2.07 0.40 -6.21; N 1.43 -2.31 -4.16; N -1.22 2.37 -5.71; N 0.60 1.19 -2.20"}}], "doubts": ["Some of these results are doubtful; see the notes after them."], "notes_on_the_results": {"doubts": ["The state at 0.0 Å isn't the lowest that was found. A structure with the guest over 2.4 Å from the site lies 0.22 eV lower, in rev-vdW-DF2 on the structures' mesh, and such structures weren't sought for themselves.", "The state at 2.4 Å isn't the lowest that was found. A structure with the guest over 2.4 Å from the site lies 10.22 eV lower, in rev-vdW-DF2 on the structures' mesh, and such structures weren't sought for themselves."]}, "run_times": ["rev-vdW-DF2 single points on a crystal at several volumes in VASP (6 atoms): 472 s on 16 vCPUs (AMD EPYC).", "RPBE single points on a crystal at several volumes in VASP (6 atoms): 100 s on 16 vCPUs (AMD EPYC).", "BEEF-vdW single points on a crystal at several volumes in VASP (6 atoms): 478 s on 16 vCPUs (AMD EPYC).", "r²SCAN+rVV10 single points on a crystal at several volumes in VASP (6 atoms): 345 s on 16 vCPUs (Intel Xeon).", "a search with the learned potential PET-MAD, 5 runs (90 atoms): 56 to 107 s each on 16 vCPUs (AMD EPYC, Intel Xeon).", "rev-vdW-DF2 relaxation of a slab in VASP, with the learned potential PET-MAD choosing the steps, 10 runs (90 atoms): 694 to 1,670 s each on 16 vCPUs (AMD EPYC, Intel Xeon).", "rev-vdW-DF2 single point on a slab in VASP, with Bader's charges by critic2, 4 runs (90 atoms): 977 to 1,184 s each on 16 vCPUs (AMD EPYC).", "RPBE, BEEF-vdW and r²SCAN+rVV10 single points on a slab in VASP, 4 runs (90 atoms): 4,599 to 7,032 s each on 16 vCPUs (AMD EPYC, Intel Xeon).", "rev-vdW-DF2 test for spin in VASP, 4 runs (90 atoms): 1,275 to 1,839 s each on 16 vCPUs (AMD EPYC, Intel Xeon).", "rev-vdW-DF2 relaxation of a molecule, and its single points in four functionals, in VASP, 3 runs (2 to 4 atoms): 132 to 291 s each on 16 vCPUs (AMD EPYC, Intel Xeon)."]}